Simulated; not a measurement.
{"formula": "InAlO3", "space_group": "P6_3/mmc", "property": "surface energy and band edges", "of": {"face": "(1 0 -1 2)", "termination": "half a plane of O, with AlO at 0.89 Å beneath it as cut"}, "method": {"name": "r²SCAN on a slab, with HSE06 for the band edges that are marked so", "program": "dft", "known_error": "In our tests on ten faces, ionisation energies were on average 0.4 eV off in HSE06 and 0.8 in r²SCAN, and up to 1.1 and 1.7 too low (MgO), and seven faces' affinities 0.3 and 0.4 eV off on average, and up to 0.9 and 1.2; the surface energy is untested."}, "notes": ["The band edges are the crystal's own, and leave out the face's states in the gap.", "The cut leaves half of one plane on each side, and a face that ends in a whole plane can have very different values.", "The cut breaks 9.4 Al–O (1.88 Å) and 9.4 In–O (2.17 Å) bonds per nm², for the two new faces together.", "The slab is bare and stoichiometric. A learned potential (PET-OMat) chose its cut and starting positions, from which r²SCAN relaxed it, with its middle held. A reconstruction may have been missed.", "The remaining notes are on the crystal's structure and ground state.", "The gap in r²SCAN is typically 20 to 30% too narrow, by our tests."], "structure": {"cell": {"a": 3.251, "c": 11.871}, "sites": [["In", "2a", 0, 0, 0], ["Al", "2c", "1/3", "2/3", 0.25], ["O", "2b", 0, 0, 0.25], ["O", "4f", "1/3", "2/3", 0.0917]], "relaxed_in": "r²SCAN", "starting_structure": "a calculated one from the Materials Project", "slab": {"atoms": 70, "thickness_A": 17.8, "surface_cell": {"a": 3.25, "b": 13.14, "gamma": 90.0}}}, "values": {"surface_energy_J_per_m2": 1.49, "ionisation_energy_eV": 8.12, "electron_affinity_eV": 5.09, "ionisation_energy_hse06_eV": 8.93, "electron_affinity_hse06_eV": 4.87, "gap_at_face_eV": 1.4, "filled_surface_states_above_valence_top_eV": 1.44, "empty_surface_states_below_conduction_bottom_eV": 0.2, "tensile_surface_stress_averaged_over_directions_N_per_m": 1.0, "outer_atoms_move_out_from_slab_middle_A": {"O": {"least": -0.46, "greatest": 0.06}}}, "ground_state": {"method": "r²SCAN", "program": "dft", "energy_above_hull_meV_per_atom": 32, "magnetic_order": "none"}, "notes_on_the_results": {"notes": ["The remaining notes are on the crystal's structure and ground state.", "An estimate puts this formula's other structure higher. It rests on a stored DFT result in the DFT code's r²SCAN+rVV10, shifted by a fit to the scale of the DFT code's r²SCAN. Only the shift depends on a structure that a learned potential relaxed."]}, "run_times": {"this_property": ["The learned potential PET-OMat, first guess at the structure, which DFT may not use (10 atoms): 9 s on 4 vCPUs (Intel Xeon).", "The learned potential PET-OMat, screening and relaxations of candidate slabs, 3 runs (at most 128 atoms): from 1.9 min (1 face) to 3.8 min (13 faces) on 16 vCPUs, summing to 8.1 min.", "r²SCAN relaxation in a fixed cell, 2 runs (10 k-points, cell with vacuum): 39 s (40 atoms, 5 steps) and 55 s (50 atoms, 6 steps) on 4 vCPUs (Intel Xeon 6975P-C).", "r²SCAN relaxation in a fixed cell, 4 runs (cell with vacuum): from 24 s (60 atoms, 10 k-points, 6 steps) to 2.5 min (120 atoms, 6 k-points, 6 steps) on 16 vCPUs, summing to 4.1 min.", "r²SCAN single point, 7 runs: from 6 s (10 atoms, 126 k-points) to 1.9 min (50 atoms, 14 k-points, cell with vacuum) on 4 vCPUs, summing to 4.5 min.", "r²SCAN single point, 5 runs (cell with vacuum): from 13 s (80 atoms, 2 k-points) to 50 s (120 atoms, 8 k-points) on 16 vCPUs (AMD EPYC), summing to 2.3 min.", "r²SCAN single point with band energies, 3 runs (cell with vacuum): from 39 s (60 atoms, 14 k-points, bands at 23 k-points) to 1.7 min (120 atoms, 8 k-points, bands at 17 k-points) on 16 vCPUs (AMD EPYC), summing to 3.1 min.", "r²SCAN single point with band energies, 2 runs (10 atoms, bands at 1 k-point): 5 s (72 k-points) and 5 s (98 k-points) on 4 vCPUs (AMD EPYC).", "HSE06 single point with band energies (10 atoms, 72 k-points, bands at 1 k-point): 17 s on 16 vCPUs (Intel Xeon).", "HSE06 single point, 3 runs (cell with vacuum): from 4.7 min (50 atoms, 4 k-points) to 21 min (80 atoms, 2 k-points) on 16 vCPUs (AMD EPYC), summing to 32 min.", "Together these used 14 vCPU-hours.", "These runs were for 3 cuts of its faces together."]}}